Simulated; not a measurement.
{"formula": "Ti2MoC3", "space_group": "Pnma", "property": "plasma frequency and Fermi velocity", "method": {"name": "r²SCAN", "program": "The DFT code and BoltzTraP2 26.3.1", "known_error": "In our tests on 28 metals, its plasma frequencies missed the measured ones by 13% in the median and were mostly too high, most of all in the magnets Fe and FeSn, at 1.7 and 2.6 times the measured."}, "notes": ["BoltzTraP2 interpolated the bands from 968 irreducible k-points. The sums over the Fermi surface are at 300 K, without spin–orbit coupling. The plasma frequency is Drude's, unscreened. All electrons are taken to have one mean free path λ, which isn't calculated. Correlations that make electrons heavier are left out."], "structure": {"cell": {"a": 6.128, "b": 4.327, "c": 9.186}, "sites": [["Ti", "4c", 0.1211, 0.25, 0.249], ["Ti", "4c", 0.1261, 0.25, 0.5808], ["Mo", "4c", 0.1311, 0.25, 0.9067], ["C", "4c", 0.3733, 0.25, 0.4156], ["C", "4c", 0.3756, 0.25, 0.0835], ["C", "4c", 0.3762, 0.25, 0.7495]], "relaxed_in": "r²SCAN", "starting_structure": "a calculated one from the Alexandria database"}, "values": {"plasma_frequency_eV": 3.83, "rms_fermi_velocity_1e5_m_per_s": 4.53, "resistivity_times_mean_free_path_1e-16_ohm_m2": 16.0, "lowest_plasma_frequency_eV": 2.15, "highest_plasma_frequency_eV": 5.26, "resistivity_times_mean_free_path_along_best_axis_1e-16_ohm_m2": 8.84, "resistivity_times_mean_free_path_along_worst_axis_1e-16_ohm_m2": 42.5}, "ground_state": {"method": "r²SCAN", "program": "dft", "energy_above_hull_meV_per_atom": 78, "magnetic_order": "none"}, "notes_on_the_results": {"notes": ["The plasma frequency is 5.26 eV along b, 3.42 along a and 2.15 along c, with a root mean square of 3.83. On their own k-mesh, these sums have 0.28 states per eV and atom at the Fermi level.", "The resistivity times λ is 8.84 × 10⁻¹⁶ Ω m² along b, 19.5 along a and 42.5 along c, with a harmonic mean of 16.0.", "The remaining notes are on the crystal's structure and ground state.", "The crystal lies 78 meV per atom above another structure of this formula, one from our own calculations in space group P6_3/mmc."]}, "run_times": {"this_property": ["r²SCAN single point with band energies, 7 runs (24 atoms, 210 k-points): from 17 s (bands at 69 k-points) to 65 s (bands at 968 k-points) on 16 vCPUs (AMD EPYC), summing to 3.7 min.", "BoltzTraP2, band interpolation and Boltzmann transport, 4 runs (24 atoms, 10 bands): from 5 s (69 irreducible k-points) to 9 s (968 irreducible k-points) on 4 vCPUs (AMD EPYC), summing to 26 s.", "Together these used 61 vCPU-minutes."]}}